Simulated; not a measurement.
{"material": "amorphous In₃₅Mg₂₉Sn₂₃Hf₁₃ oxide", "nominal_atomic_percent": {"Hf": 5.13, "In": 13.81, "Mg": 11.44, "O": 60.55, "Sn": 9.07}, "how_its_cells_were_made": "The learned potential PET-MAD-S 1.6 cooled 6 melts of about 101 atoms (starting temperature 3600 to 4100 K) at 78 to 250 K/ps, with its pressure corrected to DFT's, to 45% of their starting temperature, and then to 300 K in a few ps. VASP, in r²SCAN+rVV10 without spin, then relaxed each glass's atoms and volume at 0 K. Springs kept the hot anions from pairing. So fast a quench leaves more disorder than a real glass has, and the composition may really crystallise or unmix.", "cells": 6, "density": {"method": "The volume that VASP's r²SCAN+rVV10 gave after the learned potential's quench.", "known_error": "It was 4% from the measured density (root mean square) in 45 oxide glasses and dense films.", "g_per_cm3": 6.43}, "thermal_conductivity": {"method": "Calculated by the harmonic theory of Allen and Feldman, in r²SCAN+rVV10 without spin, by our plane-wave PAW DFT code. That relaxed each cell's atoms again at its volume, to 0.003 eV/Å, and found its force constants by perturbation theory, at 500 eV and Γ. They were interpolated to 4×4×4 wavevectors, with the long-ranged forces of the Born charges. A mode's diffusivity sums its couplings to the others by the heat flux, and we gave that sum's delta function a Gaussian's standard deviation of 1.1 to 1.2 meV, which is four spacings of the lower half of the modes. The modes have Bose–Einstein statistics, and the structure is frozen at every temperature. Anharmonicity, the long free paths of sound waves, any electrons' heat and a film's interfaces are left out.", "known_error": "It usually reads low, and it failed its check on films. For about 55 bulk oxide glasses at room temperature, it gave a median 0.8 of the measured value, and 0.65 to 1.1 for eight in ten. About a quarter of those were measured as diffusivities, which we multiplied by our own heat capacities. For 19 oxide and nitride films the median was 0.8 too, but that range was 0.5 to 1.6, and it predicted the changes between one laboratory's films no better than assuming none. In–Zn and In–Ga–Zn oxides read 0.45 to 0.75, and no oxide of Hf or Zr could be checked. Other temperatures are nearly unchecked, and the cold values can be much lower still, as Si₃N₄'s was at 100 K.", "numerical_tests": "In tests on three to fourteen oxide cells each, other k-points, a higher cutoff or HSE06 moved the value at 300 K by under 2%. Twice the atoms moved Al₂O₃'s by 2%, and SiO₂'s by −1 ± 8%. VASP's force constants, with our own sum, agreed within 3% in two cells.", "cautions": ["Some of these results are doubtful; see the notes after them."], "at_300_k_w_per_m_k": 0.829, "its_standard_error_over_the_cells": 0.02, "by_cell_at_300_k_w_per_m_k": {"1": 0.761, "2": 0.843, "3": 0.89, "4": 0.828, "5": 0.859, "6": 0.79}, "thermal_diffusivity_at_300_k_mm2_per_s": 0.325, "by_temperature_w_per_m_k": {"100 K": 0.421, "150 K": 0.579, "200 K": 0.693, "250 K": 0.773, "300 K": 0.829, "400 K": 0.896, "500 K": 0.932, "600 K": 0.954}, "notes_on_the_results": {"cautions": ["In cell 3, some interpolated modes away from Γ are imaginary, and are left out.", "In cell 3, halving or doubling the Gaussian changes the value at 100 K by 10%."]}}, "minimum_thermal_conductivity": {"method": "Cahill and Pohl's formula, for comparison, with the speeds of sound from Voigt's averages of VASP's r²SCAN+rVV10 elastic constants. For those a learned potential proposed how the ions follow a strain.", "known_error": "For about 75 oxides and nitrides, the value at 300 K was a median 1.0 times the measured one, and 0.7 to 1.6 for eight in ten. Such cells' Young's moduli average about a fifth under the measured ones, so the speeds are probably a tenth low.", "longitudinal_and_transverse_speeds_km_per_s": [5.24, 2.73], "at_300_k_w_per_m_k": 0.98, "at_high_temperature_w_per_m_k": 1.1}, "thermodynamics": {"method": "Our harmonic sums over the same r²SCAN+rVV10 modes of our DFT code, at constant volume.", "known_error": "They weren't checked against measurements. They leave out anharmonicity, expansion, the glass transition and the configurational entropy.", "heat_capacity_j_per_g_k": {"100 K": 0.162, "150 K": 0.246, "200 K": 0.313, "250 K": 0.362, "300 K": 0.397, "400 K": 0.441, "500 K": 0.465, "600 K": 0.48}, "vibrational_entropy_at_300_k_j_per_k_and_mole_of_atoms": 20.0, "zero_point_energy_mev_per_atom": 65.9}, "vibrations": {"method": "Our sums over the same harmonic r²SCAN+rVV10 modes and Allen–Feldman diffusivities of our DFT code, with the cells pooled. A participation ratio is 1 where all atoms share a mode's energy equally.", "known_error": "They weren't checked against measurements. In four cells of various glasses, VASP's wavenumbers agreed within about 5 cm⁻¹ (root mean square). So small a cell describes the lowest band poorly, and overstates a localised mode's participation ratio.", "columns": ["per cent of the modes", "their mean diffusivity in mm²/s", "per cent of the conductivity at 300 K", "their mean participation ratio at Γ", "per cent of the infrared intensity at Γ, by the Born charges of every cell"], "by_wavenumber_per_cm": {"0 to 50": [1.5, 0.955, 5.8, 0.14, 0.3], "50 to 100": [7.5, 0.504, 14.9, 0.23, 1.2], "100 to 150": [10.0, 0.407, 15.8, 0.27, 1.9], "150 to 200": [8.9, 0.364, 12.2, 0.34, 4.0], "200 to 250": [8.1, 0.303, 8.9, 0.37, 5.6], "250 to 300": [7.3, 0.262, 6.7, 0.36, 7.5], "300 to 350": [8.0, 0.262, 6.9, 0.35, 11.9], "350 to 400": [7.9, 0.254, 6.2, 0.35, 13.5], "400 to 450": [7.7, 0.276, 6.1, 0.34, 15.6], "450 to 500": [7.1, 0.274, 5.2, 0.32, 12.0], "500 to 550": [6.4, 0.256, 4.0, 0.29, 8.7], "550 to 600": [6.2, 0.233, 3.2, 0.27, 7.4], "600 to 650": [5.2, 0.216, 2.2, 0.23, 5.1], "650 to 700": [4.2, 0.172, 1.3, 0.16, 2.9], "700 to 750": [2.6, 0.106, 0.4, 0.09, 1.5], "750 to 800": [1.1, 0.039, 0.1, 0.04, 0.9], "800 to 850": [0.2, 0.017, 0.0, 0.02, 0.2]}}, "dielectric_response": {"method": "Perturbation theory in r²SCAN+rVV10 by our DFT code, on a shifted 2×2×2 mesh, with the ions' part from the harmonic modes at Γ. One soft mode can dominate that part in a cell, so these are medians over every cell.", "known_error": "These weren't themselves checked against measurements. In 356 oxide cells both constants were a median 2% above those of a method in VASP, whose static constant erred by about 25% against measured oxides. That one was 1.6 to 1.8 times too high for five of nine films with much La or Zr, and only 0.4 to 0.6 of the four highest measured constants, those of Nb₂O₅, SrTa₂O₆, LaLuO₃ and a bismuth borate.", "electronic_dielectric_constant": 4.02, "static_dielectric_constant": 16.7, "mean_born_charges_e": {"Hf": 4.73, "In": 3.26, "Mg": 2.1, "O": -2.13, "Sn": 3.93}}, "notes_on_the_results": {"remarks": ["2 of the 6 melts showed Bragg peaks at first, and ended amorphous only when cooled again, faster."]}, "run_times": ["r²SCAN+rVV10 relaxation, perturbation theory with a field and Allen–Feldman sums in our DFT code, 6 runs (99 to 104 atoms): 578 to 719 s each on 16 vCPUs (AMD EPYC)."]}